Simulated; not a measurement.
{"formula": "Rh5Ga2As", "space_group": "Pbam", "property": "relaxed structure and formation energy", "method": {"name": "r²SCAN", "program": "dft", "known_error": "On alloys and other crystals with few anions or none in our tests, it missed measured formation enthalpies by 0.05 eV per atom and volumes by 1.5% on average. Its competing phases and elements may have used one too. Put on one zero, their energies agreed within 0.13 meV per atom in nine of ten, but about one magnetic run in fifty ended in another state."}, "notes": ["A learned potential took the relaxation's first steps, and DFT finished it. No distortion of lower symmetry was looked for, except any that an order of spins or orbitals brings, so the crystal may be unstable against one.", "The hull is built from a list of measured and predicted phases of these elements, in the same method. Most of those were relaxed by a learned potential and then loosely by DFT, which in a few left the potential's cell as it was.", "In our tests the cohesive energies of 22 transition metals missed by 0.4 eV per atom on average, and a compound carries its elements' errors in proportion.", "The states at the Fermi level are averaged over about 0.1 eV.", "A label such as Rh1 counts that element's sites, in the structure's order.", "The formation energy is relative to fcc Rh, α-Ga and black As (not its usual form).", "Our list of phases has no other structure of this formula, so none was compared."], "values": {"formation_energy_eV_per_atom": -0.549, "energy_above_hull_meV_per_atom": 12, "cohesive_energy_eV_per_atom": 5.02, "band_gap_eV": 0.0, "states_at_fermi_level_per_eV_per_atom": 0.67, "unenhanced_sommerfeld_coefficient_mJ_per_K2_per_mol_of_atoms": 1.57, "density_g_per_cm3": 10.85, "volume_Å3_per_atom": 13.94, "magnetic_order": "none", "dimensions_of_bonding": 3, "is_polar": false, "nearest_neighbours_Å": {"Rh–As": 2.4, "Rh–Ga": 2.47}, "neighbours": {"Rh1": "4 Ga at 2.60 Å, 2 As at 2.73 Å and 8 Rh (4 at 2.90, 2 at 2.91 and 2 at 3.02 Å)", "Rh2": "1 As at 2.40 Å, 4 Ga (2 at 2.54 and 2 at 2.75 Å) and 8 Rh at 2.78 to 3.02 Å", "Rh3": "2 As at 2.44 Å, 4 Ga (2 at 2.47 to 2.53 and 2 at 2.85 to 3.07 Å) and 7 Rh at 2.79 to 2.90 Å", "Ga": "10 Rh at 2.47 to 3.07 Å", "As": "8 Rh (2 at 2.40, 4 at 2.44 and 2 at 2.73 Å)"}, "shortest_distances_of_other_pairs_Å": {"Ga–Ga": 3.29}, "lowest_mixture_of_other_formulas": [{"formula": "Rh2As", "space_group": "Fm-3m", "share_of_atoms": 0.375, "formation_energy_eV_per_atom": -0.525, "structure_is_from": "the Materials Project"}, {"formula": "Rh2Ga", "space_group": "Pnma", "share_of_atoms": 0.375, "formation_energy_eV_per_atom": -0.487, "structure_is_from": "Alexandria"}, {"formula": "RhGa", "space_group": "Pm-3m", "share_of_atoms": 0.25, "formation_energy_eV_per_atom": -0.727, "structure_is_from": "the Materials Project"}], "energy_above_that_mixture_meV_per_atom": 12}, "structure": {"cell": {"a": 5.455, "b": 10.184, "c": 4.015}, "sites": [["Rh", "2a", 0, 0, 0], ["Rh", "4g", 0.1374, 0.2761, 0], ["Rh", "4h", 0.1673, 0.6033, 0.5], ["Ga", "4h", 0.1122, 0.8501, 0.5], ["As", "2c", 0, 0.5, 0]], "relaxed_in": "r²SCAN", "before_relaxation": {"source": "a calculated one from the Materials Project", "space_group": "Pbam", "cell": {"a": 5.462, "b": 10.196, "c": 4.02}, "sites": [["Rh", "2a", 0, 0, 0], ["Rh", "4g", 0.1369, 0.2761, 0], ["Rh", "4h", 0.1674, 0.6033, 0.5], ["Ga", "4h", 0.1126, 0.8499, 0.5], ["As", "2c", 0, 0.5, 0]]}}, "notes_on_the_results": {"notes": ["The relaxed crystal is itself among the listed phases, one from the Materials Project, and the Materials Project or the COD lists a sample in its space group.", "No lower state came from starting with parallel or opposed spins."]}, "run_times": {"relaxation_and_ground_state": ["r²SCAN single point, 2 runs (16 atoms): 15 s (140 k-points, light settings) and 21 s (48 k-points, spin-polarised) on 4 vCPUs (AMD EPYC).", "r²SCAN single point, 11 runs (16 atoms): from 9 s to 24 s (both of those: 140 k-points, spin-polarised, light settings) on 16 vCPUs (AMD EPYC), summing to 2.2 min.", "r²SCAN relaxation (16 atoms, 180 k-points, 4 steps): 13 s on 16 vCPUs (AMD EPYC).", "r²SCAN single point with band energies (16 atoms, 210 k-points, bands at 197 k-points): 18 s on 16 vCPUs (AMD EPYC).", "Together these used 47 vCPU-minutes."]}}